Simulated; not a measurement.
{"formula": "C18H13N3O", "space_group": "P-1", "property": "orbital make-up of the electronic states", "method": {"name": "r²SCAN+rVV10, with Löwdin's projections of the states", "program": "our DFT code", "known_error": "In our tests on 61 crystals, our DFT code and VASP agreed within 0.05 eV on a centre and 1 point on a share nine times in ten, but another choice of orbitals often changes a share by 10 to 60% of itself, and typically moves a centre by 0.1 eV, or by 0.3 for an early metal's d and 0.7 for a metal's p."}, "notes": ["Our DFT code projects the states on free atoms' orbitals, made orthogonal by Löwdin's method, and our own script averages over energy, so counts and shares are approximate.", "A shell's centre is the mean energy of the middle 80% of its filled states, over all its element's atoms, and its marks are the means around their 10% and 90% points. Its count includes its share of the bonds, so a formally empty shell has one too.", "Energies are from the valence-band top, and states are counted down to −12 eV. A shell may have gaps between its marks, so its centre is a mean and needn't be a level. Weight in a distant band can pull a mark far out, and the centre too.", "The shares of the highest filled and the lowest empty state are means over any states that are degenerate with them. Those within 0.3 eV can differ, since a flatter band nearby can outweigh that state.", "The rest of the states lies in shells that aren't named, such as most elements' outer s, or in no orbital, as between the atoms.", "The remaining notes are on the crystal's structure and ground state.", "In a crystal of molecules, the gap in r²SCAN+rVV10 was typically 35 to 45% narrower than by G₀W₀ in our tests."], "caution": "Some of these results are doubtful; see the notes after them.", "values": {"filled_shells": {"C 2p": {"electrons_per_atom": 2.8, "centre_eV": -4.92, "lower_mark_eV": -9.7, "upper_mark_eV": -1.1}, "H 1s": {"electrons_per_atom": 0.7, "centre_eV": -5.62, "lower_mark_eV": -9.9, "upper_mark_eV": -3.2}, "O 2p": {"electrons_per_atom": 4.6, "centre_eV": -2.8, "lower_mark_eV": -6.1, "upper_mark_eV": -0.3}, "N 2p": {"electrons_per_atom": 3.4, "centre_eV": -4.37, "lower_mark_eV": -10.3, "upper_mark_eV": -0.5}}, "shares_within_0.3_eV_of_the_valence_band_top_percent": {"C 2p": 44, "N 2p": 33, "O 2p": 18, "H 1s": 2, "the rest": 2}, "shares_within_0.3_eV_of_the_conduction_band_bottom_percent": {"C 2p": 79, "N 2p": 16, "O 2p": 1, "the rest": 4}, "shares_of_the_highest_filled_state_percent": {"C 2p": 44, "N 2p": 34, "O 2p": 18, "H 1s": 2, "the rest": 2}, "shares_of_the_lowest_empty_state_percent": {"C 2p": 76, "N 2p": 19, "H 1s": 1, "the rest": 4}}, "structure": {"cell": {"a": 7.876, "b": 8.436, "c": 10.593, "alpha": 77.14, "beta": 73.96, "gamma": 85.77}, "sites": [["C", "2i", 0.0233, 0.4966, 0.1615], ["C", "2i", 0.028, 0.2304, 0.6152], ["C", "2i", 0.0563, 0.3618, 0.67], ["C", "2i", 0.0834, 0.9902, 0.1941], ["C", "2i", 0.1068, 0.6218, 0.771], ["C", "2i", 0.1227, 0.2163, 0.4884], ["C", "2i", 0.1899, 0.476, 0.5917], ["C", "2i", 0.2133, 0.6075, 0.6475], ["C", "2i", 0.2301, 0.1959, 0.9966], ["C", "2i", 0.2366, 0.0892, 0.1166], ["C", "2i", 0.2532, 0.3307, 0.4111], ["C", "2i", 0.2874, 0.4574, 0.4621], ["C", "2i", 0.3761, 0.2887, 0.9223], ["C", "2i", 0.3906, 0.0735, 0.1613], ["C", "2i", 0.3908, 0.9581, 0.2842], ["C", "2i", 0.4519, 0.063, 0.6612], ["C", "2i", 0.4617, 0.8325, 0.9163], ["C", "2i", 0.4699, 0.7255, 0.0343], ["H", "2i", 0.1118, 0.4855, 0.0648], ["H", "2i", 0.0955, 0.1169, 0.4477], ["H", "2i", 0.1182, 0.7232, 0.8156], ["H", "2i", 0.1116, 0.2005, 0.9629], ["H", "2i", 0.3121, 0.6973, 0.5895], ["H", "2i", 0.3255, 0.3183, 0.3105], ["H", "2i", 0.3328, 0.0916, 0.7345], ["H", "2i", 0.3397, 0.8478, 0.886], ["H", "2i", 0.3719, 0.3713, 0.8287], ["H", "2i", 0.3855, 0.5477, 0.4028], ["H", "2i", 0.3533, 0.6576, 0.0957], ["H", "2i", 0.4239, 0.9507, 0.6354], ["H", "2i", 0.4744, 0.1593, 0.5712], ["O", "2i", 0.059, 0.0001, 0.8336], ["N", "2i", 0.0481, 0.6228, 0.2079], ["N", "2i", 0.1082, 0.8826, 0.3075], ["N", "2i", 0.2562, 0.8665, 0.3524]], "relaxed_in": "r²SCAN+rVV10", "starting_structure": "a measured one from the Crystallography Open Database"}, "ground_state": {"method": "r²SCAN+rVV10", "program": "our DFT code", "energy_above_hull_meV_per_atom": 216, "magnetic_order": "none"}, "notes_on_the_results": {"notes": ["What a shell has below the lowest energy that is counted, as in the 2s bands of N, O and F, is left out, so its count can be short. That limit may run through a band here, so the marks and centres of N 2p may depend on it."]}, "run_times": {"this_property": ["Our DFT code, r²SCAN+rVV10 single point with density of states (70 atoms, 36 k-points, 336-point k-mesh for the density of states): 4.0 min on 16 vCPUs (Intel Xeon)."]}}